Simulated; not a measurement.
{"formula": "AgTiTeO6", "space_group": "C2/c", "property": "electronic permittivity and Born charges", "method": {"name": "HSE06 perturbation theory, with the ions held, on the structure from r²SCAN, in its magnetic order", "program": "dft", "known_error": "In our tests of HSE06 on 15 magnetic insulators, beside four in which it gave no value or didn't finish, the electronic permittivity was typically 6% from the measured one, and no crystal's mean error was much over 10%, except in two compounds of Eu, whose values were 20 and 51% too high, but no tested crystal had a moment on a 4d or 5d metal."}, "notes": ["The indices and the reflectance, at normal incidence, hold well below the gap and above the vibrations, and the polarisability is by Clausius and Mossotti's relation. A single permittivity is a mean over directions, and the single index and the reflectance follow from the mean electronic permittivity. The principal indices are listed lowest first, and the birefringence is their spread.", "Tensors have x along a and y in the plane of a and b, and a Born tensor is that of the atom at its site's listed position, with a row for each direction of the field. An element's sites are numbered in the structure's order.", "The structure's stability wasn't tested in HSE06.", "The values leave out spin–orbit coupling.", "The remaining notes are on the crystal's structure and ground state.", "r²SCAN can choose the wrong magnetic order, or give one to a crystal that really has none."], "caution": "Some of these results are doubtful; see the notes after them.", "values": {"electronic_permittivity": 5.27, "refractive_index": 2.3, "principal_refractive_indices": [2.229, 2.236, 2.42], "birefringence": 0.191, "reflectance_below_the_gap": 0.155, "electronic_polarisability_Å3_per_formula_unit": 15.7, "electronic_permittivity_tensor": [[5.74, 0, 0.29], [0, 5.0, 0], [0.29, 0, 5.08]], "born_charges_e": [{"site": "Ag", "mean": 2.65, "tensor": [[2.73, -0.61, 0.17], [-0.68, 2.16, 0.03], [0.24, 0.49, 3.05]]}, {"site": "Ti", "mean": 5.32, "tensor": [[5.65, 0, -0.25], [0, 6.47, 0], [0.82, 0, 3.84]]}, {"site": "Te", "mean": 5.41, "tensor": [[7.01, 0, 0.34], [0, 5.12, 0], [-1.1, 0, 4.09]]}, {"site": "O1", "mean": -2.32, "tensor": [[-2.11, -0.36, -1.05], [-0.35, -2.91, -0.51], [-0.93, -0.25, -1.95]]}, {"site": "O2", "mean": -2.16, "tensor": [[-2.38, 0.37, 0.3], [0.34, -2.15, 0.74], [0.46, 0.83, -1.93]]}, {"site": "O3", "mean": -2.21, "tensor": [[-3.21, 0.65, 0.62], [0.57, -1.82, 0.31], [0.49, 0.21, -1.6]]}]}, "structure": {"cell": {"a": 5.06, "b": 9.23, "c": 9.566, "beta": 92.05}, "sites": [["Ag", "4a", 0, 0, 0], ["Ti", "4e", 0, 0.3036, 0.25], ["Te", "4e", 0, 0.6323, 0.25], ["O", "8f", 0.1462, 0.472, 0.3573], ["O", "8f", 0.193, 0.1524, 0.3649], ["O", "8f", 0.1943, 0.2274, 0.8571]], "relaxed_in": "r²SCAN", "starting_structure": "a calculated one from the Alexandria database"}, "ground_state": {"method": "r²SCAN", "program": "dft", "energy_above_hull_meV_per_atom": 28, "magnetic_order": "antiferromagnetic"}, "notes_on_the_results": {"notes": ["Where the gap without exact exchange is narrow or closed, as it is here, HSE06's electronic permittivity can be far off.", "The remaining notes are on the crystal's structure and ground state.", "The crystal's relaxation began in space group P-31c with 18 atoms in the primitive cell, and didn't keep that symmetry.", "Against the structure on which the magnetic orders were first compared, the lowest one's relaxation strains the crystal by up to 3.1% and shifts atoms by up to 0.38 Å.", "Without a U, the gap in r²SCAN of a compound with moments on an open d shell can be several times too narrow."]}, "run_times": {"this_property": ["HSE06 single point (36 atoms, 20 k-points, spin-polarised): 3.0 min on 16 vCPUs (Intel Xeon).", "HSE06 DFPT permittivity and Born charges with their ground state (36 atoms, 20 k-points, further k-points of its own for the field's response, spin-polarised): 27 min on 32 vCPUs (AMD EPYC).", "Together these used 15 vCPU-hours."]}}